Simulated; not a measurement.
{"stack_from_the_bottom_up": "Ru(0001) | Mo(110), with about 25% of the two first planes' atoms exchanged", "subject": "The electrical resistance and the adhesion of a join of two conductors whose first planes are mixed, as at the floor of a via in a chip's wiring.", "series": ["Joins of Ru(0001) and Mo(110) (what changes is the share of the two first planes' atoms that have changed places)"], "method": {"structure": "Plane-wave PAW r²SCAN in our DFT code, at 0 K, with a smooth cutoff centred on 450 eV and no spin–orbit coupling. The slab has 145 atoms and 97 Å², with vacuum beyond it and a dipole correction. Its crystals share one plane lattice, at which each bulk was relaxed along the normal. Each lead's outer planes keep that bulk's spacing, and the upper ones move as one block. The rest was relaxed with 10 k-points in the plane and 0.2 eV of Gaussian smearing, without spin.", "search": "The learned potentials PET-MAD-XS and PET-MAD proposed forms, in 360 relaxations and short anneals. Those varied each crystal's translation and twin, and the number of each lead's atoms at its face (by whole formula units), which come from or go to its bulk. 2 of 2 independent searches ended within 0.01 J/m² of PET-MAD's lowest. r²SCAN relaxed 4 forms, and in the lowest 4 pairs of atoms were exchanged at random between the two first planes, of 15 and 14 atoms. That was done three times, and the lowest after relaxation is given. The mixing is imposed, and needn't be stable. The faces, their orientation and the repeat were chosen.", "resistance": "Landauer transmission at zero bias between two semi-infinite perfect crystals, from plane-wave PAW DFT in our DFT code, in r²SCAN, PBEsol and LAK (the meta-GGA of Lebeda, Aschebrock and Kümmel), all on one structure. The junction's potential comes from a slab of 290 atoms, with about 15 Å or more of each crystal, k-points that span 38 Å or more, a Gaussian smearing of 0.1 eV and no search for lower electronic states. Each crystal's potential comes from a bulk run of its own. The plane waves fade out smoothly around 450 eV in r²SCAN, 360 eV in PBEsol and 570 eV in LAK. The conductance per area, G, is averaged over the electrons' energies at 300 K, with the atoms at rest, and is summed over 50 inequivalent k-points in r²SCAN, on a fixed mesh of 12×8. With G₁ and G₂ the perfect crystals' ballistic conductances, the specific resistance is 1/G − (1/G₁ + 1/G₂)/2, a formula that takes the arriving electrons' directions to be randomised. 1 fΩ m² is 10⁻¹⁵ Ω m².", "adhesion": "The work of adhesion parts two materials. A bare lead is left with a perfect, pure face, for which any atoms come from or go to its bulk. So it includes the energy of unmixing. Each half keeps the stack's plane lattice, and was shaken and relaxed by r²SCAN, with no search for reconstructions. The energies are single points with 18 k-points and 0.15 eV of smearing, extrapolated to none, each with a search for lower electronic states, which tries other magnetic orders in r²SCAN only. PBEsol and RPBE use r²SCAN's structures, scaled evenly to their own mean volume of the two leads."}, "checks_and_errors": {"resistance": "This method missed its lab check. On sharp joins of 27 pairs of elemental metals, the main method differed from the resistances measured in cold, mostly sputtered multilayers by a factor of 1.8 on average, with 16 too high, and several off by over threefold. A magnet counted by a quarter of the sum of its two spins' resistances. Without the 4 pairs that mix most in those samples the mean factor was 1.6. Where two pairs' measurements differ by over 75%, it ordered them rightly 83% of the time. Through a layer of h-BN it was many orders of magnitude under the one measurement, whose transferred sheet may not have been in clean contact. We found no usable measurement for a conducting liner, a residue or a compound's join. As a second code, SIESTA with TBtrans repeated 88 of our smaller junctions in PBEsol, on the same structures and by the same formula. Of those, 53 had a liner or residue, and 81 were drawn at random. It gave no result on 2 more. It hadn't finished 2 more. Our DFT code's whole resistance differed from SIESTA's by a median 1.9%, and by at most 17%.", "adhesion": "Works of adhesion missed our lab check, on 12 similar pairs, nearly all with Cu. Clean cells at 0 K differed from the measurements, most of which were made hot, by 99% of their size on average (10 too high).", "our_tests_of_these_stacks": "In 12 stacks, longer leads with refined k-points moved the resistance by under 4%, but by 9% through graphene. In eight, denser k-points moved the work by under 1%. The other samples show how much the arrangement matters.", "limits": "Each arrangement is one small periodic patch. A small repeat has no widely spaced misfit dislocations, and fixes the crystals' orientation and strain."}, "layers_in_r²SCAN": {"lower Ru": {"crystal": "hcp", "surface_cells": 15, "principal_strains_in_the_plane_percent": [1.4, 0.3], "strain_along_the_normal_percent": -0.5}, "upper Mo": {"crystal": "bcc", "surface_cells": 14, "principal_strains_in_the_plane_percent": [-0.3, -1.3], "strain_along_the_normal_percent": 0.8, "least_angle_between_its_closest_rows_and_those_of_the_crystal_below_deg": 11}, "atoms_added_to_the_lower_and_the_upper_lead's_perfect_face": [0, 0]}, "resistance": {"by_method": {"r²SCAN": {"specific_resistance_fOhm_m2": 0.788, "conductance_per_fOhm_m2": 0.6615, "perfect_crystal's_ballistic_conductance_per_fOhm_m2": {"lower Ru": 1.67, "upper Mo": 1.18}, "percent_of_channels_reflected": {"lower Ru": 60.3, "upper Mo": 43.9}, "percent_that_must_reflect_for_want_of_a_channel_at_the_same_wavevector_of_this_cell": {"lower Ru": 29.0, "upper Mo": 0.0}, "change_in_the_resistance_on_every_other_k_point_percent": -0.5}, "PBEsol": {"specific_resistance_fOhm_m2": 0.766, "conductance_per_fOhm_m2": 0.6768, "perfect_crystal's_ballistic_conductance_per_fOhm_m2": {"lower Ru": 1.66, "upper Mo": 1.22}, "percent_of_channels_reflected": {"lower Ru": 59.1, "upper Mo": 44.6}, "percent_that_must_reflect_for_want_of_a_channel_at_the_same_wavevector_of_this_cell": {"lower Ru": 26.0, "upper Mo": 0.0}, "change_in_the_resistance_on_every_other_k_point_percent": -0.7}, "LAK": {"specific_resistance_fOhm_m2": 0.822, "conductance_per_fOhm_m2": 0.6416, "perfect_crystal's_ballistic_conductance_per_fOhm_m2": {"lower Ru": 1.68, "upper Mo": 1.14}, "percent_of_channels_reflected": {"lower Ru": 61.8, "upper Mo": 43.7}, "percent_that_must_reflect_for_want_of_a_channel_at_the_same_wavevector_of_this_cell": {"lower Ru": 32.0, "upper Mo": 0.0}, "change_in_the_resistance_on_every_other_k_point_percent": -0.2}}, "range_across_methods_as_percent_of_their_mean": 7.0, "what_it_adds_to_a_via_of_10_by_10_nm_in_r²SCAN_ohm": 7.88, "specific_resistance_if_the_join_scattered_every_electron_at_random_from_r²SCAN's_leads_fOhm_m2": 0.724}, "adhesion": {"lower Ru | upper Mo": {"work_of_adhesion_J_m2": {"r²SCAN": 4.96, "PBEsol": 5.21, "RPBE": 4.22}, "work_functions_of_the_parted_faces_in_r²SCAN_eV": {"lower half": 4.92, "upper half": 4.58}}}, "other_samples": [{"r²SCAN_energy_over_the_given_form_J_m2": 0.048, "r²SCAN_specific_resistance_fOhm_m2": 0.816}, {"r²SCAN_energy_over_the_given_form_J_m2": 0.102, "r²SCAN_specific_resistance_fOhm_m2": 0.811}], "with_copper_for_comparison": {"Cu(111) | Ru(0001)": {"specific_resistance_fOhm_m2": {"r²SCAN": 1.05, "PBEsol": 1.06, "LAK": 1.04}, "work_of_adhesion_J_m2": {"r²SCAN": 3.33, "PBEsol": 3.56, "RPBE": 2.57}}, "Cu(111) | Mo(110)": {"specific_resistance_fOhm_m2": {"r²SCAN": 1.46, "PBEsol": 1.39, "LAK": 1.53}, "work_of_adhesion_J_m2": {"r²SCAN": 3.58, "PBEsol": 3.82, "RPBE": 2.85}}}, "bonds_and_charges_in_r²SCAN": {"lower Ru | upper Mo": {"pairs_of_the_two_materials": {"Ru-Mo": {"shortest_A": 2.45, "within_3.48_A": {"per_nm2": 99.3, "mean_A": 2.81}}}, "atoms_at_the_interface": {"lower Ru": {"Ru": {"atoms": 15, "mean_bader_charge_e": -0.37}}, "upper Mo": {"Mo": {"atoms": 14, "mean_bader_charge_e": 0.37}}}}, "the leads' deeper relaxed planes": {"lower Ru": {"Ru": {"atoms": 30, "mean_bader_charge_e": -0.03}}, "upper Mo": {"Mo": {"atoms": 28, "mean_bader_charge_e": 0.05}}}, "net_bader_charge_e_per_nm2": {"lower Ru": -6.7, "upper Mo": 6.7}}, "structure": {"about": "The relaxed slab. Its first 30 atoms and its next 28 are perfect crystal, which the lower and the upper lead continue.", "cell_A": [[8.1493, 0.0, 0.0], [1.434, 11.8575, 0.0], [0.0, 0.0, 33.0]], "atoms_A": [["Ru", -0.001, 0.001, 8.621], ["Ru", 6.805, 2.373, 8.621], ["Ru", 5.462, 4.744, 8.621], ["Ru", 4.119, 7.116, 8.621], ["Ru", 2.776, 9.487, 8.621], ["Ru", 2.715, 0.001, 8.621], ["Ru", 1.372, 2.373, 8.621], ["Ru", 8.178, 4.744, 8.621], ["Ru", 6.835, 7.116, 8.621], ["Ru", 5.492, 9.487, 8.621], ["Ru", 5.432, 0.001, 8.621], ["Ru", 4.089, 2.373, 8.621], ["Ru", 2.746, 4.744, 8.621], ["Ru", 1.403, 7.116, 8.621], ["Ru", 8.209, 9.487, 8.621], ["Ru", 2.788, 11.066, 6.5], ["Ru", 8.161, 1.58, 6.5], ["Ru", 6.818, 3.951, 6.5], ["Ru", 5.474, 6.323, 6.5], ["Ru", 4.131, 8.694, 6.5], ["Ru", 5.505, 11.066, 6.5], ["Ru", 2.728, 1.58, 6.5], ["Ru", 1.385, 3.951, 6.5], ["Ru", 8.191, 6.323, 6.5], ["Ru", 6.848, 8.694, 6.5], ["Ru", 8.221, 11.066, 6.5], ["Ru", 5.444, 1.58, 6.5], ["Ru", 4.101, 3.951, 6.5], ["Ru", 2.758, 6.323, 6.5], ["Ru", 1.415, 8.694, 6.5], ["Mo", 4.661, 1.275, 24.003], ["Mo", 5.206, 10.591, 24.003], ["Mo", 4.317, 8.05, 24.003], ["Mo", 3.427, 5.509, 24.003], ["Mo", 2.538, 2.969, 24.003], ["Mo", 1.648, 0.428, 24.003], ["Mo", 2.193, 9.744, 24.003], ["Mo", 1.304, 7.203, 24.003], ["Mo", 8.564, 4.662, 24.003], ["Mo", 7.674, 2.122, 24.003], ["Mo", 8.219, 11.438, 24.003], ["Mo", 7.329, 8.897, 24.003], ["Mo", 6.44, 6.356, 24.003], ["Mo", 5.551, 3.816, 24.003], ["Mo", 6.168, 1.698, 26.249], ["Mo", 6.712, 11.015, 26.249], ["Mo", 5.823, 8.474, 26.249], ["Mo", 4.934, 5.933, 26.249], ["Mo", 4.044, 3.392, 26.249], ["Mo", 3.155, 0.851, 26.249], ["Mo", 3.7, 10.168, 26.249], ["Mo", 2.81, 7.627, 26.249], ["Mo", 1.921, 5.086, 26.249], ["Mo", 1.031, 2.545, 26.249], ["Mo", 0.142, 0.004, 26.249], ["Mo", 8.836, 9.321, 26.249], ["Mo", 7.947, 6.78, 26.249], ["Mo", 7.057, 4.239, 26.249], ["Ru", 2.809, 11.071, 14.979], ["Ru", 8.11, 1.567, 15.039], ["Ru", 6.781, 3.914, 14.957], ["Ru", 5.573, 6.333, 14.998], ["Ru", 4.139, 8.661, 15.026], ["Ru", 5.461, 11.022, 15.038], ["Ru", 1.75, 5.13, 17.254], ["Ru", 7.091, 4.305, 17.444], ["Ru", 8.301, 6.248, 14.923], ["Ru", 2.813, 7.708, 17.377], ["Ru", 8.217, 11.09, 15.06], ["Ru", 5.305, 1.531, 15.02], ["Ru", 4.062, 4.041, 14.958], ["Ru", 4.18, 3.257, 17.377], ["Ru", 1.518, 8.65, 15.012], ["Ru", 8.132, 0.016, 12.87], ["Ru", 6.773, 2.363, 12.889], ["Ru", 5.449, 4.747, 12.866], ["Ru", 4.154, 7.116, 12.872], ["Ru", 2.787, 9.49, 12.873], ["Ru", 2.711, 0.003, 12.842], ["Ru", 1.352, 2.363, 12.85], ["Ru", 8.145, 4.722, 12.827], ["Ru", 6.87, 7.126, 12.849], ["Ru", 5.51, 9.488, 12.88], ["Ru", 5.42, -0.008, 12.909], ["Ru", 4.068, 2.403, 12.852], ["Ru", 2.736, 4.743, 12.852], ["Ru", 1.424, 7.127, 12.852], ["Ru", 8.231, 9.504, 12.9], ["Ru", 2.781, 11.072, 10.739], ["Ru", 8.137, 1.575, 10.731], ["Ru", 6.803, 3.934, 10.723], ["Ru", 5.479, 6.327, 10.733], ["Ru", 4.14, 8.694, 10.743], ["Ru", 5.523, 11.067, 10.743], ["Ru", 2.727, 1.584, 10.739], ["Ru", 1.38, 3.951, 10.734], ["Ru", 8.207, 6.328, 10.72], ["Ru", 6.861, 8.707, 10.753], ["Ru", 8.216, 11.071, 10.747], ["Ru", 5.434, 1.568, 10.751], ["Ru", 4.095, 3.957, 10.716], ["Ru", 2.768, 6.336, 10.755], ["Ru", 1.426, 8.7, 10.732], ["Mo", 1.61, 11.814, 17.258], ["Mo", 8.727, 9.323, 17.301], ["Mo", 7.829, 6.838, 17.275], ["Mo", 1.308, 3.96, 14.961], ["Mo", 6.356, 1.736, 17.242], ["Mo", 6.734, 11.021, 17.277], ["Mo", 5.679, 8.437, 17.285], ["Mo", 4.699, 5.828, 17.227], ["Mo", 2.818, 6.388, 15.054], ["Mo", 3.227, 0.808, 17.323], ["Mo", 3.683, 10.193, 17.275], ["Mo", 6.938, 8.7, 14.991], ["Mo", 2.674, 1.606, 14.94], ["Mo", 1.161, 2.51, 17.281], ["Mo", 1.67, 0.432, 19.531], ["Mo", 2.178, 9.742, 19.516], ["Mo", 1.266, 7.187, 19.502], ["Mo", 8.581, 4.666, 19.548], ["Mo", 7.713, 2.14, 19.505], ["Mo", 8.231, 11.46, 19.519], ["Mo", 7.307, 8.905, 19.523], ["Mo", 6.403, 6.355, 19.5], ["Mo", 5.559, 3.818, 19.529], ["Mo", 4.704, 1.263, 19.526], ["Mo", 5.203, 10.571, 19.528], ["Mo", 4.309, 8.032, 19.533], ["Mo", 3.409, 5.504, 19.479], ["Mo", 2.549, 2.992, 19.493], ["Mo", 3.159, 0.855, 21.751], ["Mo", 3.701, 10.165, 21.758], ["Mo", 2.801, 7.621, 21.743], ["Mo", 1.923, 5.088, 21.754], ["Mo", 1.033, 2.545, 21.764], ["Mo", 0.145, 0.004, 21.752], ["Mo", 8.833, 9.316, 21.753], ["Mo", 7.933, 6.78, 21.761], ["Mo", 7.059, 4.244, 21.769], ["Mo", 6.176, 1.708, 21.759], ["Mo", 6.717, 11.017, 21.764], ["Mo", 5.819, 8.472, 21.771], ["Mo", 4.931, 5.928, 21.76], ["Mo", 4.037, 3.392, 21.752]]}, "run_times": ["r²SCAN relaxation of a bulk crystal, in our DFT code, 2 runs (1 to 2 atoms): 4 to 7 s each on 8 vCPUs (AMD EPYC).", "r²SCAN relaxation of the bulk crystals on their common plane lattice, in our DFT code (2 atoms): 61 s on 8 vCPUs (AMD EPYC).", "search for the stack's forms with the learned potentials PET-MAD-XS and PET-MAD, 2 runs (145 atoms): 525 to 641 s each on 16 vCPUs (AMD EPYC, Intel Xeon).", "r²SCAN relaxation of the stack, in our DFT code, 7 runs (144 to 145 atoms): 314 to 2,509 s each on 32 vCPUs (AMD EPYC).", "r²SCAN single point of a strained bulk crystal, in our DFT code, 2 runs (1 to 2 atoms): 52 to 71 s each on 8 vCPUs (AMD EPYC).", "r²SCAN single point, in our DFT code, 3 runs (145 atoms): 89 to 96 s each on one H100.", "r²SCAN relaxation of one of the parted halves, in our DFT code, 2 runs (70 to 75 atoms): 82 to 98 s each on 16 vCPUs (AMD EPYC).", "r²SCAN single point, in our DFT code, 2 runs (70 to 75 atoms): 682 to 2,935 s each on 16 vCPUs (AMD EPYC, Intel Xeon).", "PBEsol relaxation of a bulk crystal, in our DFT code, 2 runs (1 to 2 atoms): 6 to 10 s each on 8 vCPUs (AMD EPYC).", "PBEsol single point, in our DFT code (75 atoms): 20 s on one H200.", "RPBE relaxation of a bulk crystal, in our DFT code, 2 runs (1 to 2 atoms): 6 to 7 s each on 8 vCPUs (AMD EPYC).", "RPBE single point, in our DFT code (75 atoms): 25 s on one H200.", "PBEsol single point, in our DFT code (70 atoms): 657 s on 16 vCPUs (Intel Xeon 6975P-C).", "RPBE single point, in our DFT code (70 atoms): 1,150 s on 16 vCPUs (Intel Xeon Platinum 8488C).", "PBEsol single point, in our DFT code (145 atoms): 48 s on one H100.", "RPBE single point, in our DFT code (145 atoms): 50 s on one H100.", "r²SCAN transmission in our DFT code, 3 runs (290 atoms): 186 to 202 s each on one H100.", "PBEsol transmission in our DFT code (290 atoms): 156 s on one H100.", "LAK transmission in our DFT code (290 atoms): 247 s on one H100."]}